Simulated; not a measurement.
{"step": "HCOOH* + O* → HCOO* + OH*", "face": "Ru(10-11)", "about": "Part of a network of reactions for the thermal atomic layer deposition of Ru on itself. The slab was cut from the crystal at rev-vdW-DF2's lattice (a = 2.711, c = 4.276 Å), and is 6.5 Å thick, with its lowest 50% of atoms held. In rev-vdW-DF2 its surface energy is 10% above that of the lowest face that was tried, (0001). In rev-vdW-DF2's tests of this slab with Cl, CO and an adatom, a finer k-mesh than the energies' moved an energy of adsorption by up to 0.02 eV (1.0%), a wider cell (where the site was the same) by 0.008 eV (0.4%), and more held layers by 0.09 eV (4.8%), where the percentages are of those energies' mean size.", "method": "Plane-wave PAW DFT in our DFT code. rev-vdW-DF2 made the structures and vibrations, from starts that learned potentials proposed, and r²SCAN+rVV10, optB88-vdW and RPBE are single points on those structures. optB88-vdW is close kin to rev-vdW-DF2, so their agreement shows little, and RPBE has no dispersion, so it binds large fragments too weakly. A star marks what is adsorbed. Each fragment is alone in its cell on a clean face, where a film that grows is crowded and rough. Energies are electronic, with no zero-point energy unless they say so. The slab is Ru56, with its lowest 28 atoms held, in a cell of 0.93 nm² by 25 Å, with a dipole correction. Its k-mesh is 2×2 shifted for structures and 3×3 for energies, which are extrapolated from a Gaussian smearing of 0.2 eV. Each energy had a search for lower electronic states. rev-vdW-DF2's also tested for a magnet, and the other methods have spin only where it found one. Wavenumbers are with the slab held still, so by the reduced mass the stretch of a bond to one of its atoms is too low, by up to about half where that atom is much the lighter. Reactants and products are each at their lowest found, and apart, from runs that aren't among those timed here. Atoms count as bonded within 1.22 times the sum of their covalent radii plus 0.1 Å, and hollows of different stacking aren't told apart.", "search": "The learned potential PET-MAD began 18 scans and 40 guesses with the bonds half made, and refined the lowest, which it also tried at 24 other places. Another learned potential climbed from 32 copies of the lowest tops. DFT tried 4 of the lowest paths, and a lower one may exist. Moves between sites and conformers are taken to be faster than the step. One calculator jumped between all these structures, which is the likely cause of any warning on its trajectory's energy.", "known_errors": ["Against 15 barriers of small molecules on Ru, Rh, Ir and NiAl, derived from measurements (three are those of functionals that match molecular beams, one of them RPBE), the mean absolute error was 0.41 eV (46% of the mean size) in rev-vdW-DF2, 0.50 (55%) in r²SCAN+rVV10, 0.35 (39%) in optB88-vdW and 0.16 (18%) in RPBE. On average rev-vdW-DF2 put the 7 from the gas 0.56 eV (77%) too low, the 5 splittings on the surface 0.29 eV (31%) too low and the 3 recombinations 0.28 eV (22%) too high. In rev-vdW-DF2, 29 differences between them of over 0.2 eV (0.87 on average) were 58% off, and 86% had the right sign. So rev-vdW-DF2 missed our pass mark (0.2 eV and 25%, with differences under 50% off and 85% right in sign). RPBE met it. Trends between faces are barely tested. No measured case had a halogen, a precursor or a large ligand, or was on Mo or a silicide.", "A random 162 steps were searched again on PET-MAD alone, about three times as hard and from another seed. In rev-vdW-DF2 its top was over 0.1 eV lower (about 14% of a typical barrier) in 24, and that much higher in 11. Only 10 of the lower ones were converged saddles that lead to the products, and those were at most 0.5 eV lower.", "As a test of the program alone, VASP made r²SCAN+rVV10 single points on the same structures for 1099 steps of smaller fragments without spin. Its barriers differed from our DFT code's by a mean 0.004 eV (0.6% of their mean size), and by at most 0.03."], "outcome": "The top is a saddle that was converged on DFT's forces, with a negative curvature along its mode. DFT relaxations from its two sides gave the structures before and after it. Those could stop at 0.05 eV/Å, so either may be a shelf and no true minimum.", "top_above_the_reactants_eV": {"rev-vdW-DF2": 0.16, "r²SCAN+rVV10": 0.2, "optB88-vdW": 0.11, "RPBE": -0.08, "range": "0.28 eV, 204% of their mean size (0.09 eV without RPBE)"}, "reaction_energy_eV": {"rev-vdW-DF2": -0.45, "r²SCAN+rVV10": -0.47, "optB88-vdW": -0.53, "RPBE": -0.72, "range": "0.27 eV, 50% of their mean size (0.08 eV without RPBE)", "signs": "agree"}, "rates": {"about": "By transition-state theory, at kT/h over the highest in free energy of the top and the two sides, with no tunnelling, diffusion or count of equivalent paths. Where two fragments meet, a constant is per site, and is to be multiplied by both coverages. The adsorbate's atoms vibrate harmonically on a rigid slab, with imaginary modes and those under 50 cm⁻¹ raised to that, which understates the entropy of what is loosely bound.", "°C": [200, 300, 400], "forward": {"rev-vdW-DF2_zero_point_change_to_the_top_eV": -0.1, "rev-vdW-DF2_prefactor_over_the_top_at_300_°C_per_s": "6.3e+13", "log10_rate_constant_per_s": {"rev-vdW-DF2": [13.0, 13.1, 13.1], "r²SCAN+rVV10": [12.6, 12.9, 13.0], "optB88-vdW": [13.0, 13.1, 13.1], "RPBE": [13.0, 13.1, 13.1], "range": [0.4, 0.2, 0.1], "range_without_RPBE": [0.4, 0.2, 0.1]}}, "backward": {"rev-vdW-DF2_zero_point_change_to_the_top_eV": -0.1, "rev-vdW-DF2_prefactor_over_the_top_at_300_°C_per_s": "5.8e+12", "log10_rate_constant_per_s": {"rev-vdW-DF2": [7.3, 8.1, 8.8], "r²SCAN+rVV10": [6.7, 7.7, 8.5], "optB88-vdW": [6.5, 7.5, 8.2], "RPBE": [4.4, 5.7, 6.7], "range": [2.9, 2.4, 2.1], "range_without_RPBE": [0.8, 0.6, 0.6]}}}, "in_rev-vdW-DF2": {"apart": {"HCOOH*": "O to 2 Ru; C to 1 Ru; O to 1 Ru", "O*": "O to 3 Ru", "OH*": "O to 3 Ru", "HCOO*": "O to 1 Ru (×2)"}, "along_the_path": {"before": {"eV_against_the_top_on_the_structures_mesh": -0.02, "parting_O4–H5_Å": 1.06, "forming_H5–O6_Å": 1.46, "bonded": "O to 1 Ru; O to 3 Ru"}, "top": {"eV_against_the_top_on_the_structures_mesh": 0.0, "parting_O4–H5_Å": 1.18, "forming_H5–O6_Å": 1.25, "bonded": "O to 2 Ru; O to 3 Ru"}, "after": {"eV_against_the_top_on_the_structures_mesh": -0.07, "parting_O4–H5_Å": 1.53, "forming_H5–O6_Å": 1.03, "bonded": "O to 2 Ru; O to 3 Ru"}}, "at_the_top": {"bonds_to_the_slab_Å": {"O1–Ru(s)": [2.19, 2.3], "O6–Ru(s)": [2.06, 2.06, 2.16]}, "own_bonds_Å": {"O1–C2": 1.27, "C2–H3": 1.1, "C2–O4": 1.26, "O4–H5": 1.18, "H5–O6": 1.25}, "bader_charge_e": -1.0, "bader_charges_e": {"O1": -1.16, "C2": 1.57, "H3": 0.09, "O4": -1.14, "H5": 0.63, "O6": -1.0}, "work_function_eV": {"clean": 5.2, "with_it": 4.83}, "d_band_centre_of_the_bonded_atoms_when_clean_eV": -1.38, "largest_move_of_a_slab_atom_Å": 0.06, "wavenumbers_cm-1": "612i 64 108 147 203 266 273 315 396 702 736 963 1178 1275 1338 1382 1617 2974", "structure_Å": "O1 0.00 0.00 1.67; C2 0.07 -0.66 2.75; H3 -0.71 -0.46 3.50; O4 0.94 -1.52 3.08; H5 1.65 -1.97 2.25; O6 2.31 -2.52 1.34; Ru(s) 1.04 0.11 -0.26; Ru(s) -1.64 0.10 0.06; Ru(s) 1.06 -2.62 -0.30; Ru(s) 3.30 -1.27 0.03; Ru(s) 3.26 -3.97 0.05"}}, "notes": ["In RPBE the top lies below the reactants or the products, so the barrier is only the rise to the higher of those."], "run_times": ["a search for a fragment's poses with the learned potential PET-MAD (61 atoms): 352 s on 16 vCPUs (AMD EPYC).", "a search for a step's saddles with the learned potential PET-MAD (62 atoms): 690 s on 16 vCPUs (Intel Xeon).", "rev-vdW-DF2 search for a saddle and its ends in our DFT code, with the learned potential PET-MAD choosing the steps, 2 runs (62 atoms): 207 to 2,028 s each on 16 vCPUs (AMD EPYC, Intel Xeon).", "rev-vdW-DF2 relaxation of a slab in our DFT code (56 atoms): 27 s on 16 vCPUs (AMD EPYC).", "rev-vdW-DF2 single point on a slab in our DFT code, with a search for lower electronic states, 3 runs (56 to 62 atoms): 19 to 416 s each on 16 vCPUs (AMD EPYC, Intel Xeon).", "r²SCAN+rVV10 single point on a slab in our DFT code, with a search for lower electronic states, 2 runs (56 to 62 atoms): 107 to 156 s each on 16 vCPUs (AMD EPYC).", "optB88-vdW single point on a slab in our DFT code, with a search for lower electronic states, 2 runs (56 to 62 atoms): 68 to 121 s each on 16 vCPUs (Intel Xeon).", "RPBE single point on a slab in our DFT code, with a search for lower electronic states, 2 runs (56 to 62 atoms): 29 to 97 s each on 16 vCPUs (AMD EPYC, Intel Xeon).", "searches for saddles and their ends with a learned potential, and not DFT (62 atoms): 17 s on one shared H100.", "rev-vdW-DF2 force constants of an adsorbate by finite differences in our DFT code (62 atoms): 497 s on 16 vCPUs (Intel Xeon)."]}